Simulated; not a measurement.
{"formula": "FrMnF4", "space_group": "P4/n", "property": "Bader charges", "method": {"name": "r²SCAN+U (U = 1.7 eV on Mn), with Bader's analysis of the density", "program": "our DFT code", "known_error": "In our tests on over 100 crystals, our DFT code's and VASP's mean charges of an element differed by 0.01 e in the median, and by about 0.3 e at most, in perchlorates, where our DFT code's match a calculation with all the electrons."}, "notes": ["A Bader charge is not an oxidation state: in a salt it's usually smaller, and in an alloy it also counts how the atoms share the space.", "Our own script averages the atoms' charges, and gives any maximum of the density on a bond between two like atoms of a non-metal or metalloid to those atoms.", "The values leave out spin–orbit coupling.", "The remaining notes are on the crystal's structure and ground state.", "Nearly all the compounds of Fr from which the hull is built are copies of like elements' compounds, so a missing competing phase is likelier than usual.", "In our tests on five chlorides and bromides, the gap in r²SCAN with a U was up to 1.5 eV too narrow. We have tested no fluoride, whose gap may be several eV too narrow.", "r²SCAN+U can choose the wrong magnetic order, or give one to a crystal that really has none."], "caution": "The crystal's structure or ground state is in some doubt; see the notes after the results.", "values": {"mean_charges_e": {"Fr": 0.95, "Mn": 2.04, "F": -0.75}, "mean_basin_volumes_Å3": {"Fr": 36.5, "Mn": 7.8, "F": 14.9}}, "structure": {"origin_choice": 2, "cell": {"a": 8.054, "c": 6.432}, "sites": [["Fr", "2a", 0.25, 0.75, 0], ["Fr", "2c", 0.25, 0.25, 0.0542], ["Mn", "4e", 0, 0, 0.5], ["F", "8g", 0.002, 0.7315, 0.5396], ["F", "8g", 0.0199, 0.4732, 0.7816]], "relaxed_in": "r²SCAN+U (U = 1.7 eV on Mn)", "starting_structure": "a guess, made by putting other elements into another crystal's structure, with its cell estimated from like compounds, by learned potentials and a fit to DFT's volumes"}, "ground_state": {"method": "r²SCAN+U", "program": "our DFT code", "energy_above_hull_meV_per_atom": 0, "magnetic_order": "ferromagnetic", "kind_of_order_is_decided_in_this_method": false}, "notes_on_the_results": {"notes": ["The remaining notes are on the crystal's structure and ground state.", "The crystal's relaxation began in space group P2/c with 24 atoms in the primitive cell, and ended within 0.03 Å of the higher symmetry of space group P4/n.", "The magnetic order is undecided, since the lowest states are too close to rank with confidence.", "The gap depends on the order: in r²SCAN+U and on the same k-points, another state, with opposed spins and no net moment, has a gap that is 0.11 eV wider."]}, "run_times": {"this_property": ["Our DFT code, r²SCAN+U single point with Bader charges (24 atoms, 120 k-points, spin-polarised): 2.2 min on 16 vCPUs (Intel Xeon)."]}}